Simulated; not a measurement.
{"formula": "Y5Rh2Au", "space_group": "I4/mcm", "property": "magnetic moments under pressure", "method": {"name": "r²SCAN, from cells of slightly less and more volume with the shape and atoms relaxed, at 0 K", "program": "dft", "known_error": "In our tests of r²SCAN on three strongly magnetic metals, the net moment's fall with pressure was within 12% of the measured one in two of them, but three times too small in YFe₂, and in 29 crystals whose d ln m/d ln V was 1 or more, another meta-GGA found no magnetic order in half, and typically differed by a factor of two in the rest."}, "notes": ["The values leave out spin–orbit coupling."], "caution": "The crystal's structure or ground state is in some doubt; see the notes after the results.", "values": {"log_moment_slope_with_log_volume": 1.48, "hydrostatic_bulk_modulus_GPa": 72.6}, "structure": {"cell": {"a": 7.582, "c": 13.55}, "sites": [["Y", "4c", 0, 0, 0], ["Y", "16l", 0.1653, 0.6653, 0.1393], ["Rh", "8h", 0.3648, 0.8648, 0], ["Au", "4a", 0, 0, 0.25]], "relaxed_in": "r²SCAN", "starting_structure": "a calculated one from the Alexandria database"}, "ground_state": {"method": "r²SCAN", "program": "dft", "energy_above_hull_meV_per_atom": 8, "magnetic_order": "ferromagnetic", "kind_of_order_is_decided_in_this_method": false}, "notes_on_the_results": {"notes": ["With 2% less and more volume (steps of 0.02 in ln V), and the shape and atoms relaxed, in the same magnetic order, the pressure changes by +1.51 and −1.40 GPa, which is a bulk modulus of 72.6 GPa. Each 1% of volume changes a by 0.25% and c by 0.50%.", "The integral of the spin density's size, which is 0.10 μB per atom, changes by −2.31% when squeezed and by +3.60% when stretched, so d ln m/d ln V is 1.48. The net moment changes by +0.035 and −0.025 μB per formula unit.", "The remaining notes are on the crystal's structure and ground state.", "The magnetic order is undecided, since the lowest states are too close to rank with confidence. DFT often gives a metal weak moments that the real one lacks, so this one's may not be real."]}, "run_times": {"this_property": ["r²SCAN relaxation in a fixed cell, 7 runs (16 atoms, 245 k-points, spin-polarised): from 30 s (1 step) to 2.9 min (2 steps) on 16 vCPUs, summing to 9.8 min."]}}